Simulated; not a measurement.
{"formula": "Mg2Mn(PO4)2", "space_group": "P2_1/c", "property": "relaxed structure and formation energy", "method": {"name": "r²SCAN+U (U = 1.7 eV on Mn)", "program": "dft", "known_error": "On oxides and halides with a U in our tests, it missed measured formation enthalpies by 0.03 eV per atom and volumes by 1% on average. Its competing phases and elements may have used any of our builds. Put on one zero, their energies agreed within 0.13 meV per atom in nine of ten, but about one magnetic run in fifty ended in another state."}, "notes": ["A learned potential took the relaxation's first steps, and DFT finished it. No distortion of lower symmetry was looked for, except any that an order of spins or orbitals brings, so the crystal may be unstable against one.", "The hull is built from a list of measured and predicted phases of these elements, in the same method. Most of those were relaxed by a learned potential and then loosely by DFT, which in a few left the potential's cell as it was.", "The energies of the metals with a U, and of O₂, F₂ and Cl₂, each have a shift that is fitted to measured formation enthalpies.", "A label such as O1 counts that element's sites, in the structure's order.", "The formation energy is relative to hcp Mg, Mn's fitted energy, black P (measured enthalpies usually start from red P or else from white P, which lies higher) and O₂'s fitted energy.", "Our list of phases has no other structure of this formula, so none was compared.", "In our tests on oxides of divalent Mn or Ni, the gap in r²SCAN with a U was mostly too narrow, by up to 1.8 eV.", "r²SCAN+U can choose the wrong magnetic order, or give one to a crystal that really has none."], "caution": "Some of these results are doubtful; see the notes after them.", "values": {"formation_energy_eV_per_atom": -2.771, "energy_above_hull_meV_per_atom": 4, "band_gap_eV": 4.1, "gap_is_direct": false, "least_direct_gap_eV": 4.13, "density_g_per_cm3": 2.96, "volume_Å3_per_atom": 12.68, "magnetic_order": "antiferromagnetic", "kind_of_order_is_decided_in_this_method": true, "net_moment_μB_per_formula_unit": 0.0, "dimensions_of_bonding": 3, "is_polar": false, "nearest_neighbours_Å": {"P–O": 1.53, "Mg–O": 1.96, "Mn–O": 2.13}, "neighbours": {"Mg": "5 O at 1.96 to 2.16 Å", "Mn": "6 O (2 at 2.13, 2 at 2.18 and 2 at 2.28 Å) [MnO₆ octahedron, angles 78 to 102°]", "P": "4 O (1 at 1.53, 1 at 1.54 and 2 at 1.55 Å)", "O1, O3 and O4": "1 P at 1.53 to 1.55 Å, 1 Mg at 1.96 to 2.16 Å and 1 Mn at 2.13 to 2.28 Å", "O2": "1 P at 1.55 Å and 2 Mg at 1.99 and 2.01 Å"}, "shortest_distances_of_other_pairs_Å": {"Mg–Mg": 3.01, "Mg–Mn": 3.16}, "lowest_mixture_of_other_formulas": [{"formula": "Mg3(PO4)2", "space_group": "P2_1/c", "share_of_atoms": 0.667, "formation_energy_eV_per_atom": -2.946, "structure_is_from": "the Materials Project"}, {"formula": "Mn3(PO4)2", "space_group": "P2_1/c", "share_of_atoms": 0.333, "formation_energy_eV_per_atom": -2.431, "structure_is_from": "the Materials Project"}], "energy_above_that_mixture_meV_per_atom": 4}, "measured": ["Measured: volume 12.46 Å³/atom (diffraction)."], "structure": {"cell": {"a": 5.095, "b": 8.413, "c": 8.977, "beta": 121.08}, "sites": [["Mg", "4e", 0.0126, 0.1406, 0.6071], ["Mn", "2a", 0, 0, 0], ["P", "4e", 0.3298, 0.6986, 0.2973], ["O", "4e", 0.1704, 0.6372, 0.7379], ["O", "4e", 0.1783, 0.5791, 0.1449], ["O", "4e", 0.2714, 0.6524, 0.4435], ["O", "4e", 0.3277, 0.2067, 0.1371]], "relaxed_in": "r²SCAN+U (U = 1.7 eV on Mn)", "before_relaxation": {"source": "a calculated one from the Materials Project", "space_group": "P2_1/c", "cell": {"a": 5.091, "b": 8.386, "c": 8.95, "beta": 121.09}, "sites": [["Mg", "4e", 0.013, 0.1408, 0.6074], ["Mn", "2a", 0, 0, 0], ["P", "4e", 0.3302, 0.6983, 0.2977], ["O", "4e", 0.1709, 0.6372, 0.7378], ["O", "4e", 0.1795, 0.5789, 0.1452], ["O", "4e", 0.2706, 0.6517, 0.4435], ["O", "4e", 0.3277, 0.2064, 0.1362]]}}, "notes_on_the_results": {"notes": ["Through its 5 O, Mg shares edges with 1 Mg, 1 Mn and 1 P, and corners with 1 Mn and 3 P. Through its 6 O, Mn shares edges with 2 Mg, and corners with 2 Mg and 6 P. Through its 4 O, P shares an edge with 1 Mg, and corners with 3 Mg and 3 Mn.", "The relaxed crystal is itself among the listed phases, one from the Materials Project, and the Materials Project or the COD lists a sample in its space group.", "In rougher runs, whose k-points may differ, another magnetic order lies only 1.5 meV per Mn above the one that is given, and has a gap in r²SCAN+U that is about 0.3 eV narrower.", "Occupations of the d shells' natural orbitals, out of 1 for each spin, with U = 1.7 eV on Mn: Mn, majority 1.00 × 3, 0.99 × 2 and minority 0.09, 0.07, 0.02 × 3.", "The band gap is indirect, from the zone-boundary point k = (0, 0, 0.5) to Γ. The least direct gap lies at Γ. Here k is in the reciprocal axes of the conventional cell."]}, "run_times": {"relaxation_and_ground_state": ["The learned potential PET-OMat, first guess at the structure, which DFT may not use (26 atoms): 11 s on 4 vCPUs (Intel Xeon).", "r²SCAN+U single point, 10 runs (spin-polarised): from 7 s (26 atoms, 36 k-points, light settings) to 28 s (26 atoms, 144 k-points) on 16 vCPUs (AMD EPYC), summing to 2.4 min.", "r²SCAN+U relaxation (26 atoms, 36 k-points, spin-polarised, 6 steps): 19 s on 16 vCPUs (AMD EPYC).", "r²SCAN+U single point with band energies, 2 runs (26 atoms, 144 k-points, spin-polarised): 42 s (bands at 41 k-points) and 70 s (bands at 130 k-points) on 16 vCPUs (AMD EPYC).", "Together these used 73 vCPU-minutes."]}}